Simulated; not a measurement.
{"material": "amorphous SiO₂/largely crystalline HfO₂ with an oxide layer of 75% Nd and 25% Dy", "family": "dipole layers between amorphous silica and largely crystalline hafnia", "design": {"dopant": "Dy", "codopant": "Nd", "share": 75}, "added_cations_1e14_per_cm2": {"Dy": 1.81, "Nd": 5.44}, "method": "Learned potentials made this structure. NEP89 quenched the two films, and PET-MAD relaxed them, and then, with every mass set to 25 u, melted the middle of the stack at 5000 K, held it at 3200 K for 4.5 ps, cooled it to 1400 K in 9 ps and then to 100 K, and relaxed it. r²SCAN in our DFT code at 500 eV (PAW, Γ point, dipole correction) then relaxed it for up to 12 steps, towards 0.12 eV/Å. Atoms tagged 0 stayed where the potentials put them, and those tagged 2 moved as one body. The undoped stacks' and crystalline oxides' values were calculated beforehand in our DFT code, with the same PAW files. A threshold shift is the vacuum step of a blank, which is the same stack with a layer of HfO₂, less this stack's. The learned potential is poor for open 4f shells, so it melted Y in place of Dy, and only the DFT relaxation tells the two apart. There Dy is trivalent, with its 4f electrons held in the core, so their levels are left out of the gap. The learned potential is poor for open 4f shells, so it melted La in place of Nd, and only the DFT relaxation tells the two apart. There Nd is trivalent, with its 4f electrons held in the core, so their levels are left out of the gap.", "check_against_measurements": "This method missed its check: for six elements, differences between mean shifts were 0.32 V off, where 0.25 was allowed and predicting no change gives 0.44. That supports a large change's direction, and not its size. The other quantities are unchecked. Measured with Dy alone, in other stacks: about −0.25 V from a 1 nm cap, of which an unknown share reached the interface (Van Elshocht et al., Journal of Vacuum Science and Technology B 27, 209, 2009). No measured shift was compared for Nd.", "limits": "There is no silicon channel, gate metal or fixed charge, and the layer was put at the interface by hand. The potentials have no explicit long-range electrostatics. PET-MAD's energies favour large dipoles more than r²SCAN's do, so it probably exaggerates differences between layers. The slab's free faces can set its gap. The melt's height is fixed by an assumed volume for each oxide, which the added thickness mostly repeats.", "note": "This is one small glass. Its step scatters from glass to glass by 0.6 to 1.2 V, depending on the layer, so only the mean of many is a prediction. A state's shares are as our DFT code divides it among the atoms, and another division would give other shares.", "caution": "Some of these results are doubtful; see the notes after them.", "zero_of_the_shifts": "The blank only adds HfO₂ to HfO₂, which should shift nothing, yet its vacuum step lies 0.26 ± 0.05 V from that of the stack with no layer, for an unknown cause. So the zero of these shifts is unsure by about that much, and those from the blank were mostly more negative than the measured ones.", "threshold_shift_of_all_cells_V": {"mean": -0.584, "standard_error": 0.072, "cells": 128, "mean_from_the_stack_with_no_layer": -0.319}, "r2SCAN": {"vacuum_step_hafnia_less_silica_eV": 0.254, "slab_gap_eV": 3.82, "highest_filled_state_shares": {"Si": 0.0, "O": 0.95, "Hf": 0.05, "Nd": 0.0, "Dy": 0.0}, "lowest_empty_state_shares": {"Si": 0.2, "O": 0.67, "Hf": 0.03, "Nd": 0.09, "Dy": 0.01}, "threshold_shift_V": -1.727, "largest_force_left_eV_per_angstrom": 0.805, "dopants": {"Dy": {"effective_coordination_number": 5.92, "oxygen_bond_angstrom": 2.286, "share_of_its_oxygens_on_Si": 0.46, "share_of_its_oxygens_on_Hf": 0.46}, "Nd": {"effective_coordination_number": 5.35, "oxygen_bond_angstrom": 2.38, "share_of_its_oxygens_on_Si": 0.33, "share_of_its_oxygens_on_Hf": 0.63}}, "Si_O_Si_bridges": 43, "oxygens_on_one_Si": 10, "O_O_bonds": 0}, "structure_from_the_learned_potentials": {"cell_angstrom": [10.5, 10.5, 29.0], "elements": "Si Si O O O O O Si O O Si O O O Si O O O Si O O Si Si O O O O Si O O O O Si O Si O Si O Si O O O O O Si O Si Si Si O O Si Si O O O O O O Si O O O O O Si O Si Si O Si O O O O Hf O Hf Hf Hf O O O O O O Hf Hf Hf O O O Hf Hf Hf O O O O O Hf O O O O Hf Hf O O Hf O Hf O O O Hf Hf O O O Hf Hf O O Hf O Hf Hf O Hf O Hf O O O O O O O O O O O O O Nd O Nd O O O O Nd Nd Dy Nd O O O Nd O Dy O O", "tags": "00011101010000001100100100011011000111101101111110000000010110110001011022212212211211211212211211212222111122221212121212111122212211111111222211111111111111111111", "positions_angstrom": [[7.484, 8.54, 6.18], [7.099, 0.85, 6.169], [1.597, 6.34, 5.838], [2.137, 9.714, 12.586], [5.554, 3.82, 12.134], [8.139, 10.148, 11.425], [4.735, 9.194, 8.847], [1.539, 9.757, 11.108], [6.748, 2.186, 5.302], [1.257, 0.668, 10.398], [2.865, 2.581, 6.305], [6.34, 3.605, 7.413], [8.898, 7.745, 6.227], [1.711, 3.65, 5.868], [1.023, 4.974, 6.48], [5.766, 0.5, 7.069], [4.085, 6.792, 11.398], [7.991, 4.88, 11.733], [5.43, 6.338, 5.944], [4.28, 2.982, 5.665], [7.302, 2.303, 11.04], [6.027, 9.98, 8.319], [9.657, 0.68, 7.999], [10.118, 2.301, 11.566], [5.428, 6.012, 7.559], [2.886, 7.628, 7.795], [1.308, 4.886, 8.082], [3.177, 5.644, 10.774], [1.746, 6.279, 10.29], [9.919, 5.189, 6.288], [6.595, 0.308, 9.55], [9.607, 6.508, 12.76], [6.574, 5.019, 8.196], [10.076, 2.051, 8.793], [5.82, 3.424, 5.872], [1.566, 3.203, 10.004], [6.868, 0.722, 11.096], [3.106, 4.493, 12.015], [5.773, 5.231, 16.71], [6.456, 7.503, 5.514], [3.952, 2.407, 10.528], [9.906, 5.393, 10.179], [7.07, 8.876, 7.728], [2.033, 8.169, 18.051], [6.841, 3.863, 11.134], [6.496, 4.635, 9.751], [9.028, 6.146, 11.313], [4.054, 3.086, 12.033], [9.12, 9.186, 10.52], [3.097, 2.569, 7.905], [2.08, 8.963, 5.709], [1.762, 10.338, 6.539], [2.645, 7.499, 6.19], [8.332, 1.097, 7.189], [2.472, 10.2, 7.983], [7.482, 9.965, 5.369], [10.321, 6.966, 8.238], [2.517, 8.873, 10.178], [4.007, 6.961, 5.501], [0.621, 5.875, 9.199], [3.75, 2.167, 13.276], [2.395, 1.121, 5.784], [9.39, 9.942, 9.097], [3.648, 4.731, 9.494], [0.201, 0.15, 6.869], [9.241, 6.435, 7.117], [7.943, 5.784, 7.809], [0.439, 2.072, 10.218], [3.154, 8.936, 8.717], [0.065, 9.002, 11.274], [3.071, 3.204, 9.385], [5.884, 4.93, 5.216], [5.633, 4.453, 21.767], [5.635, 7.953, 21.761], [8.16, 0.96, 21.962], [0.777, 4.931, 15.551], [8.157, 7.958, 21.958], [4.376, 0.953, 23.345], [0.83, 0.981, 19.573], [9.626, 4.456, 23.356], [2.906, 7.95, 21.952], [6.287, 4.531, 15.338], [6.313, 6.472, 13.012], [0.386, 0.966, 21.763], [4.813, 8.516, 17.78], [7.31, 6.36, 20.172], [4.378, 4.451, 23.35], [8.318, 0.147, 18.547], [5.501, 0.977, 19.682], [5.666, 2.705, 23.724], [1.443, 0.662, 17.611], [0.382, 4.453, 21.774], [9.626, 7.956, 23.345], [6.143, 7.768, 19.26], [0.624, 8.004, 19.512], [3.227, 2.699, 23.779], [7.454, 8.724, 17.716], [9.811, 6.776, 18.526], [0.418, 9.708, 23.708], [1.589, 9.707, 20.196], [1.794, 9.704, 22.24], [0.384, 7.952, 21.763], [2.91, 0.956, 21.954], [3.227, 9.701, 23.766], [9.464, 5.69, 15.704], [0.11, 10.327, 16.318], [6.5, 4.592, 19.429], [6.876, 10.347, 15.023], [8.476, 6.211, 23.778], [9.63, 0.957, 23.348], [5.637, 0.963, 21.765], [1.79, 2.703, 22.253], [9.45, 1.554, 19.396], [5.666, 9.704, 23.712], [6.559, 1.046, 17.998], [7.042, 6.206, 22.25], [9.975, 2.18, 13.565], [8.158, 4.456, 21.97], [8.222, 4.141, 18.67], [3.228, 6.206, 23.776], [8.67, 7.242, 16.93], [7.045, 9.708, 22.248], [4.472, 6.09, 16.244], [6.743, 9.8, 20.019], [5.985, 8.875, 15.864], [10.014, 9.548, 18.523], [4.375, 7.951, 23.34], [1.79, 6.2, 22.252], [8.479, 9.707, 23.776], [3.154, 9.85, 17.465], [0.416, 6.208, 23.724], [7.042, 2.707, 22.255], [1.995, 9.68, 15.479], [6.428, 2.693, 20.167], [4.918, 6.201, 19.459], [4.745, 8.503, 14.124], [7.304, 7.393, 15.333], [0.774, 3.325, 14.434], [10.316, 0.419, 14.364], [1.545, 2.712, 20.092], [8.478, 2.706, 23.784], [5.666, 6.205, 23.717], [0.418, 2.703, 23.727], [2.906, 4.452, 21.967], [8.452, 7.635, 10.659], [3.066, 6.044, 18.249], [3.762, 0.536, 18.965], [6.9, 1.902, 15.865], [4.465, 0.022, 16.069], [1.54, 6.255, 20.069], [8.348, 3.03, 14.172], [6.81, 6.171, 17.593], [5.85, 8.311, 11.985], [4.29, 5.948, 13.929], [3.629, 0.046, 14.065], [0.659, 8.19, 13.906], [5.702, 0.247, 12.07], [9.979, 8.456, 15.91], [1.875, 6.303, 14.63], [10.274, 4.378, 19.393], [1.329, 4.603, 17.363], [7.895, 5.443, 14.115], [5.354, 4.062, 17.762], [8.9, 0.841, 16.739]]}, "structure_after_r2SCAN": {"cell_angstrom": [10.5, 10.5, 29.0], "elements": "Si Si O O O O O Si O O Si O O O Si O O O Si O O Si Si O O O O Si O O O O Si O Si O Si O Si O O O O O Si O Si Si Si O O Si Si O O O O O O Si O O O O O Si O Si Si O Si O O O O Hf O Hf Hf Hf O O O O O O Hf Hf Hf O O O Hf Hf Hf O O O O O Hf O O O O Hf Hf O O Hf O Hf O O O Hf Hf O O O Hf Hf O O Hf O Hf Hf O Hf O Hf O O O O O O O O O O O O O Nd O Nd O O O O Nd Nd Dy Nd O O O Nd O Dy O O", "tags": "00011101010000001100100100011011000111101101111110000000010110110001011022212212211211211212211211212222111122221212121212111122212211111111222211111111111111111111", "positions_angstrom": [[7.484, 8.54, 6.18], [7.099, 0.85, 6.169], [1.597, 6.34, 5.838], [2.099, 9.693, 12.552], [5.661, 3.825, 12.142], [8.083, 10.145, 11.369], [4.735, 9.194, 8.847], [1.512, 9.784, 11.086], [6.748, 2.186, 5.302], [1.257, 0.7, 10.37], [2.865, 2.581, 6.305], [6.34, 3.605, 7.413], [8.898, 7.745, 6.227], [1.711, 3.65, 5.868], [1.023, 4.974, 6.48], [5.766, 0.5, 7.069], [4.265, 6.999, 11.072], [8.01, 4.984, 11.68], [5.43, 6.338, 5.944], [4.28, 2.982, 5.665], [7.368, 2.341, 10.962], [6.027, 9.98, 8.319], [9.657, 0.68, 7.999], [10.197, 2.422, 11.575], [5.428, 6.012, 7.559], [2.886, 7.628, 7.795], [1.308, 4.886, 8.082], [3.313, 5.809, 10.599], [1.819, 6.356, 10.213], [9.919, 5.189, 6.288], [6.604, 0.341, 9.511], [9.545, 6.697, 12.715], [6.574, 5.019, 8.196], [10.076, 2.051, 8.793], [5.82, 3.424, 5.872], [1.598, 3.249, 9.986], [6.867, 0.792, 11.05], [3.282, 4.751, 11.911], [5.612, 5.32, 16.497], [6.456, 7.503, 5.514], [4.029, 2.563, 10.474], [9.966, 5.455, 10.207], [7.07, 8.876, 7.728], [2.214, 9.185, 17.644], [6.913, 3.906, 11.13], [6.492, 4.645, 9.741], [9.034, 6.223, 11.284], [4.114, 3.278, 11.964], [9.091, 9.21, 10.469], [3.097, 2.569, 7.905], [2.08, 8.963, 5.709], [1.762, 10.338, 6.539], [2.645, 7.499, 6.19], [8.332, 1.097, 7.189], [2.472, 10.2, 7.983], [7.482, 9.965, 5.369], [10.321, 6.966, 8.238], [2.455, 8.892, 10.136], [4.007, 6.961, 5.501], [0.656, 5.903, 9.198], [3.658, 2.359, 13.144], [2.395, 1.121, 5.784], [9.361, 9.932, 9.044], [3.672, 4.814, 9.346], [0.201, 0.15, 6.869], [9.241, 6.435, 7.117], [7.943, 5.784, 7.809], [0.468, 2.121, 10.215], [3.154, 8.936, 8.717], [0.017, 9.055, 11.226], [3.09, 3.283, 9.35], [5.884, 4.93, 5.216], [6.053, 5.666, 21.32], [6.055, 9.167, 21.313], [8.581, 2.173, 21.514], [0.903, 5.382, 15.372], [8.578, 9.171, 21.511], [4.796, 2.166, 22.897], [1.299, 2.147, 19.11], [10.046, 5.669, 22.909], [3.326, 9.163, 21.504], [6.267, 4.468, 15.285], [6.281, 6.545, 12.984], [0.806, 2.179, 21.316], [4.906, 9.175, 17.362], [7.557, 7.605, 19.667], [4.798, 5.664, 22.903], [8.724, 1.339, 18.167], [5.896, 2.297, 19.178], [6.086, 3.918, 23.277], [1.758, 1.525, 17.217], [0.802, 5.667, 21.326], [10.047, 9.17, 22.898], [6.21, 8.985, 19.086], [0.927, 9.09, 19.185], [3.647, 3.912, 23.332], [7.533, 9.214, 17.444], [10.126, 7.765, 18.412], [0.838, 10.921, 23.26], [1.961, 10.855, 19.756], [2.215, 10.917, 21.793], [0.804, 9.165, 21.315], [3.33, 2.17, 21.507], [3.648, 10.914, 23.318], [9.606, 6.084, 15.572], [0.417, 10.712, 16.175], [6.752, 5.76, 19.056], [7.275, 10.499, 14.556], [8.897, 7.425, 23.331], [10.05, 2.17, 22.901], [6.057, 2.177, 21.318], [2.211, 3.917, 21.806], [9.923, 2.757, 18.791], [6.086, 10.918, 23.265], [6.959, 2.159, 17.514], [7.463, 7.419, 21.802], [10.147, 2.393, 13.589], [8.578, 5.67, 21.523], [8.578, 5.67, 18.123], [3.648, 7.419, 23.329], [8.707, 7.446, 16.987], [7.465, 10.921, 21.801], [4.257, 6.041, 15.924], [7.105, 11.061, 19.561], [6.367, 9.198, 15.573], [10.209, 10.503, 18.255], [4.795, 9.164, 22.892], [2.21, 7.414, 21.805], [8.899, 10.92, 23.329], [3.492, 10.76, 17.054], [0.837, 7.421, 23.277], [7.462, 3.92, 21.808], [2.305, 10.34, 15.314], [7.137, 3.878, 19.756], [5.145, 7.256, 19.2], [4.913, 8.71, 13.926], [7.66, 7.775, 15.035], [0.887, 3.641, 14.421], [10.492, 0.52, 14.123], [1.996, 3.879, 19.642], [8.899, 3.919, 23.336], [6.086, 7.418, 23.269], [0.838, 3.916, 23.28], [3.327, 5.666, 21.52], [8.404, 7.675, 10.574], [3.345, 7.159, 17.858], [4.286, 1.424, 18.506], [6.958, 2.127, 15.254], [4.857, 0.71, 15.59], [1.939, 7.358, 19.683], [8.452, 3.302, 13.901], [6.63, 6.522, 17.0], [6.049, 8.386, 11.889], [4.087, 6.452, 13.716], [3.763, 0.236, 13.733], [0.272, 8.522, 13.814], [5.66, 0.344, 11.98], [10.178, 8.849, 15.944], [1.786, 6.78, 14.281], [10.671, 5.508, 19.1], [1.542, 5.588, 17.189], [7.869, 5.647, 14.138], [5.296, 4.588, 17.937], [9.239, 1.507, 16.259]]}, "notes_on_the_results": {"known_limit": "Where our DFT code holds a lanthanide's 4f shell in the core, it uses pslibrary's PAW files with an added f projector. That projector was set by agreement with VASP, so a repeat in VASP isn't wholly independent. "}, "run_times": ["melt and quench of 2 cells with the learned potential PET-MAD, 64 runs (164 atoms): 2,217 to 6,336 s each on 4 vCPUs (AMD EPYC, Intel Xeon).", "r²SCAN relaxation in our DFT code, 128 runs (164 atoms): 153 to 1,060 s each on 16 vCPUs (AMD EPYC, Intel Xeon).", "HSE06 single point in our DFT code, 4 runs (164 atoms): 430 to 1,171 s each on 16 vCPUs (AMD EPYC, Intel Xeon)."]}